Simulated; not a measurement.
{"formula": "Ba3Si2As4", "space_group": "C2/c", "property": "point defect", "of": {"defect": "N on As's site", "site": ["As", "8f", 0.2455, 0.198, 0.2945]}, "method": {"name": "HSE06 supercell at one k-point, with the atoms held where r²SCAN+rVV10 left them after a search in PBEsol, and corrected for its size", "program": "VASP 6.6.1, with our DFT code for the band gap and the permittivities, and pydefect 0.10.1 for the correction", "known_error": "This sort of defect wasn't checked systematically, but donors' levels deeper than 0.1 eV were 0.3 eV from measured ones on average, and anion vacancies' 0.5 eV; it binds localised holes less deeply than our study in r²SCAN, by up to 2 eV in the widest gaps."}, "notes": ["Charges from +2 to −2 were calculated, in a supercell of 54 atoms whose images lie 10.9 Å apart. There, at one mean-value k-point, away from Γ, VASP relaxed 19 defect structures with PBEsol, and then, with r²SCAN+rVV10, the best at each charge that the defect held. A relaxation stops, often at its first step in the second functional, once it is predicted to gain under 4 meV more in the first or 8 meV in the second, and that gain is counted. One that runs out of steps may have up to 50 meV left. The size correction (after Kumagai and Oba) uses a static permittivity of 16 to 21 by axis. Of two sites it is on the one that is lowest at a charge of 0, by 0.59 eV in PBEsol. Its other charges were started only there, and on another site its levels may differ.", "An electron that might trap itself beside it wasn't sought. Only the nearest neighbours are listed, so longer bonds may be left out."], "caution": "Some of these results are doubtful; see the notes after them.", "values": {"host_band_gap_eV": 1.32, "stable_charges": [0], "transition_levels": []}, "structure": {"cell": {"a": 9.566, "b": 17.481, "c": 7.718, "beta": 122.58}, "sites": [["Ba", "4e", 0, 0.0565, 0.25], ["Ba", "4e", 0, 0.5659, 0.25], ["Ba", "4e", 0, 0.8097, 0.25], ["Si", "8f", 0.148, 0.3186, 0.3435], ["As", "8f", 0.2394, 0.4276, 0.2545], ["As", "8f", 0.2455, 0.198, 0.2945]], "relaxed_in": "r²SCAN+rVV10", "starting_structure": "a measured one from the Crystallography Open Database"}, "ground_state": {"method": "r²SCAN+rVV10", "program": "our DFT code", "energy_above_hull_meV_per_atom": 0, "magnetic_order": "none"}, "notes_on_the_results": {"notes": ["VASP then ran HSE06 on two of the defect's structures and on the perfect cell, with the atoms held. Those are the states that were stable in r²SCAN or might become so, and the hybrid hasn't tested any other charge. The valence-band top is the perfect cell's highest level, moved by r²SCAN's step from its k-point to the true top, and the gap of 1.3 eV is HSE06's by our DFT code.", "The defect is neutral at every Fermi level, with no level found in the gap. No positive state was found to be stable in the gap. No negative state was found to be stable in the gap.", "Counting from the valence-band top, the study from r²SCAN+rVV10's energies, in the same gap, has (+1/0) at 0.13 eV. That study's energy at a charge of +1 isn't plain r²SCAN's, whose self-interaction tends to spread a carrier. The trapped hole's energy is taken from its orbital, as calculated in the same structure without that carrier.", "At a charge of 0, it has 2 Si at 1.77 Å, where As had 2 Si at 2.42 Å, and lies 0.8 Å off the site, and one Ba atom has moved 0.9 Å towards the defect's site.", "In HSE06 some of the charge is in a band at a charge of +1, so that state is left out.", "These further numbers aren't settled. A state at a charge of +1 isn't counted, since some of the charge is in a band. If it is counted, then by HSE06's own states, at +1 and 0, (+1/0) lies 0.07 eV above the valence-band top. The energy of so spread a hole depends on the cell. At its one k-point, the perfect crystal's highest filled level lies 0.13 eV below the valence-band top, and the hole gains up to 0.08 eV by exchange with itself.", "The remaining notes are on the crystal's structure and ground state.", "At its size, the gap in r²SCAN+rVV10 is typically 20 to 40% too narrow, by our tests, and can be under half the real one."]}, "run_times": {"this_property": ["Our DFT code, r²SCAN single point (18 atoms, 3×3×3 k-mesh): 14 s on 4 vCPUs (AMD EPYC).", "Our DFT code, r²SCAN single point (18 atoms, 80 k-points): 10 s on 16 vCPUs (AMD EPYC).", "Our DFT code, r²SCAN single point with band energies, 4 runs (18 atoms, 3×3×3 k-mesh): from 8 s (bands at 15 k-points) to 19 s (bands at 71 k-points) on 16 vCPUs (AMD EPYC), summing to 46 s.", "Our DFT code, r²SCAN single point with band energies (18 atoms, 36 k-points, bands at 4 k-points): 11 s on 4 vCPUs (AMD EPYC 9R45).", "Our DFT code, HSE06 single point with band energies (18 atoms, 36 k-points, bands at 4 k-points): 2.5 min on 32 vCPUs (AMD EPYC).", "Our DFT code, r²SCAN DFPT Γ-point phonons, permittivity and Born charges with their ground state (18 atoms, 48 k-points, further k-points of its own for the field's response): 9 s on one H100 GPU.", "pydefect, finite-size charge corrections, 26 runs: 2 to 4 s each on 4 vCPUs, summing to 65 s.", "Its runs, timed or not, include those on the perfect crystal, and the semilocal search for the defect's structures."]}}